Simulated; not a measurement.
{"formula": "Yb3Ni7B2", "space_group": "P6_3/mmc", "property": "magnetic ground state among collinear orders", "method": {"name": "r²SCAN", "program": "dft", "known_error": "On compounds of Ce, Yb and the actinides in our tests, it told rightly whether a magnet has a net moment or is an antiferromagnet in 29 of 41, and gave moments to 30 of 43 that have no magnetic order. Its competing phases and elements may have used any of our builds. Put on one zero, their energies agreed within 0.13 meV per atom in nine of ten, but about one magnetic run in fifty ended in another state."}, "notes": ["The moments are spins alone, and a site's is that within a sphere whose radius is about 0.4 of its atom's shortest bond.", "A label such as Yb1 counts that element's sites, in the structure's order.", "The values with spin–orbit coupling rest on a further run, with no atom moved and the spins started along c. All the others leave it out.", "r²SCAN binds trivalent Yb too weakly, by about 0.6 eV for each Yb atom beyond its usual error, and divalent YbCl₂ by 0.4, in our tests against measurement. It also puts Yb's filled 4f levels too high, which narrows the gap of a compound of divalent Yb or closes it."], "caution": "Some of these results are doubtful; see the notes after them.", "structure": {"cell": {"a": 5.025, "c": 14.104}, "sites": [["Yb", "2c", "1/3", "2/3", 0.25], ["Yb", "4f", "1/3", "2/3", 0.0332], ["Ni", "2a", 0, 0, 0], ["Ni", "12k", 0.1651, 0.3302, 0.6504], ["B", "2b", 0, 0, 0.25], ["B", "2d", "1/3", "2/3", 0.75]], "relaxed_in": "r²SCAN", "starting_structure": "a calculated one from the Materials Project"}, "values": {"magnetic_order": "antiferromagnetic", "kind_of_order_is_decided_in_this_method": true, "net_moment_μB_per_formula_unit": 0.0, "site_moments_μB": {"Yb1": [0.35, -0.35], "Yb2": [0.31, -0.31]}, "with_spin_orbit": {"sizes_of_spin_moments_μB": {"Yb": 0.19}}, "without_it_on_the_same_k_points": {"sizes_of_spin_moments_μB": {"Yb": 0.3}}, "list_of_orders": [{"order": "the ground state's order (spins opposed in 1/3 of the Yb2–Yb2 pairs at 3.05 Å and none of the Yb1–Yb2 pairs at 3.05 Å)", "energy_meV_per_magnetic_atom": -3.7}, {"order": "spins opposed in 2/3 of the Yb2–Yb2 pairs at 3.05 Å and none of the Yb1–Yb2 pairs at 3.05 Å", "energy_meV_per_magnetic_atom": -2.6}, {"order": "spins opposed in 2/3 of the Yb2–Yb2 pairs at 3.05 Å and all of the Yb1–Yb2 pairs at 3.05 Å", "energy_meV_per_magnetic_atom": -2.4}, {"order": "spins opposed in all of the Yb2–Yb2 pairs at 3.05 Å and none of the Yb1–Yb2 pairs at 3.05 Å", "energy_meV_per_magnetic_atom": -1.3}, {"order": "parallel spins", "energy_meV_per_magnetic_atom": 0}]}, "ground_state": {"method": "r²SCAN", "program": "dft", "energy_above_hull_meV_per_atom": 0}, "notes_on_the_results": {"notes": ["By their coarse meshes of k-points, the list's energies can be several meV off.", "Spins are opposed in 1/3 of the Yb2–Yb2 pairs at 3.05 Å and in none of the Yb1–Yb2 pairs at 3.06 Å. The spins form (100) layers 1.4 to 2.9 Å apart, two up and two down. DFT often gives a metal weak moments that the real one lacks, so this one's may not be real.", "This is the lowest state found from 18 collinear starts. The list's distances and energies, per Yb, are from rougher runs with fewer k-points, on the structure relaxed from parallel spins. With the two compared states relaxed and with the full k-points, this state lies 4.2 meV per Yb below parallel spins. The list leaves out further states, from −2.1 up.", "Spin–orbit coupling takes the ground state's density of states at the Fermi level from 1.20 to 2.18 per eV per atom. So large a change may come from a sharp peak, and is then unreliable."]}}